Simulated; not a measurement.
{"formula": "Ca2RhPt4Ge3", "space_group": "P-4m2", "property": "optical response and colour of a metal", "method": {"name": "r²SCAN", "program": "dft", "known_error": "In our tests on 21 metals, its reflectance near 633 nm missed the measured one by 4 percentage points in the median, but by 19 to 28 in copper, TiN and AuAl₂, and in an earlier test by 38 in VN."}, "notes": ["The spectrum is that of independent particles, without local fields or spin–orbit coupling. The free electrons' damping isn't calculated, but taken as 0.1 eV. The transitions between bands are smeared by 0.1 eV, and their lifetimes, which would smooth peaks and dips, are left out.", "A reflectance is a flat surface's at normal incidence, and the colour is that of its mirror reflection in daylight. They and ε are means over polarisations. The film is free-standing and has that mean ε, and the sunlight is AM1.5G. The sphere is far smaller than the wavelength, and a value for a range is a mean over photon energy.", "The lowest plasmon is taken as the first energy at which ε₁ rises through zero with an ε₂ under 2, or under 5 if that zero is sharp. The strongest peak of energy loss can lie far higher. Over 8 eV ε₁ often grazes zero, so the plasmon can be many eV wide, and another zero could have counted. Its energy hasn't been tested against measurement."], "structure": {"cell": {"a": 4.053, "c": 11.127}, "sites": [["Ca", "2g", 0, 0.5, 0.2452], ["Rh", "1a", 0, 0, 0], ["Pt", "1c", 0.5, 0.5, 0.5], ["Pt", "1d", 0, 0, 0.5], ["Pt", "2g", 0, 0.5, 0.8505], ["Ge", "1b", 0.5, 0.5, 0], ["Ge", "2g", 0, 0.5, 0.6364]], "relaxed_in": "r²SCAN", "starting_structure": "a calculated one from the Alexandria database"}, "values": {"unscreened_plasma_energy_of_free_electrons_eV": 3.19, "least_unscreened_plasma_energy_over_polarisations_eV": 2.02, "polarisation_of_plasmon_and_onset": "across c", "lowest_plasmon_eV": 14.79, "interband_onset_eV": null, "reflectance_percent": {"450 nm": 45, "550 nm": 54, "633 nm": 61, "650 nm": 61}, "permittivity_at_633_nm": {"ε1": -7.5, "ε2": 18}, "interband_ε2": {"0.5 eV": 104, "0.75 eV": 44, "1 eV": 33, "1.25 eV": 25, "1.5 eV": 26, "2 eV": 17, "3 eV": 9.3, "5 eV": 8.2}, "plasmonic_quality_−ε1/ε2_at_633_nm": 0.42, "colour_CIELAB": {"L*": 79, "a*": 1, "b*": 9, "C*": 9}, "sunlight_absorbed_by_an_opaque_piece_percent": 40, "daylight_through_a_10_nm_film_percent": 30, "width_of_hyperbolic_range_eV": 0.0, "absorption_of_a_small_sphere_in_water_um2_per_um3": {"400 to 700 nm": 21, "700 to 1350 nm": 5.5}, "mean_interband_ε2_from_800_to_2500_nm": 40}, "ground_state": {"method": "r²SCAN", "program": "dft", "energy_above_hull_meV_per_atom": 107, "magnetic_order": "none"}, "notes_on_the_results": {"notes": ["The free electrons' plasma energy is 3.19 eV (3.6 across c and 2.0 along c). The plasmon is given for light polarised across c, where the crystal conducts best. That polarisation's ε₁ first rises through zero at 2.67 eV, but with an ε₂ of 8.1 that is too damped to count as a plasmon. The lowest zero that is sharp, or has little loss, is the plasmon at 14.79 eV.", "For light polarised across c, the ε₂ of the transitions between bands is already over 1 at 0.3 eV, the lowest energy that is looked at, so no onset is given. A clear window, in which it stays under 1 just above the plasmon, is looked for only where the plasmon lies under 5 eV.", "At 633 nm, depending on the polarisation, it reflects 58% across c and 66% along c, a contrast of 8 points.", "The absorption of a small sphere of it in water has no strong, clear peak between 0.5 and 5 eV, but rises to 54 μm² per μm³ by 5 eV. The sphere's plasmon needs ε₁ near −3.5 and a small ε₂.", "From 6.52 eV to 7.93 eV, ε₁ is negative for one polarisation and positive for another, and that is the widest of several such stretches. But to count as hyperbolic it has to be larger in size than ε₂ in both, and no such range is 0.05 eV wide. Within that stretch it comes nearest at 7.32 eV, where ε is 0.52 + 4.4i across c and −0.86 + 3.8i along c."]}, "run_times": {"this_property": ["r²SCAN single point with independent-particle optics (10 atoms, 324 k-points, 162-point k-mesh for the optics, 168 bands, k·p interpolation between the k-points): 1.9 min on 4 vCPUs (Intel Xeon)."]}}